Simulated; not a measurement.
{"formula": "BaTi2O5", "space_group": "Pnma", "property": "point defect", "of": {"defect": "Pm on Ba's site"}, "method": {"name": "HSE06 supercell at one k-point, with the atoms held where r²SCAN left them after a search in PBEsol, and corrected for its size, with the 4f electrons of Pm held in the core, as many as Pm³⁺ has", "program": "VASP 6.6.1, with our DFT code for the band gap and the permittivities, and pydefect 0.10.1 for the correction", "known_error": "This sort of defect wasn't checked systematically, but donors' levels deeper than 0.1 eV were 0.3 eV from measured ones on average, and anion vacancies' 0.5 eV; any level at which the 4f shell of Pm gains or loses an electron is missing, and so is any charge that needs one."}, "notes": ["Charges from +1 to −1 were calculated, in a supercell of 96 atoms whose images lie 10.3 Å apart. There, at one mean-value k-point, away from Γ, VASP relaxed eight defect structures with PBEsol, and then, with r²SCAN, the best at each charge that the defect held. A relaxation stops, often at its first step in the second functional, once it is predicted to gain under 4 meV more in the first or 8 meV in the second, and that gain is counted. One that runs out of steps may have up to 50 meV left. The size correction (after Kumagai and Oba) uses a static permittivity of 15 to 25 by axis.", "In such a compound of Ti, HSE06's gap may be too wide as well as too narrow, and the levels' depths err with it.", "The remaining notes are on the crystal's structure and ground state.", "In a wide-gap oxide of Ti, V, Nb, Ta, Mo or W, the gap in r²SCAN is typically 0 to 15% below the measured edge of absorption, by our tests."], "caution": "Some of these results are doubtful; see the notes after them.", "values": {"host_band_gap_eV": 4.54, "stable_charges": [1, 0], "further_charges_may_be_stable": true, "transition_levels": [{"charges": "+1/0", "above_valence_band_eV": 4.08, "below_conduction_band_eV": 0.45}]}, "structure": {"cell": {"a": 10.304, "b": 3.919, "c": 10.913}, "sites": [["Ba", "4c", 0.05, 0.25, 0.177], ["Ti", "4c", 0.1468, 0.25, 0.5923], ["Ti", "4c", 0.2662, 0.25, 0.8974], ["O", "4c", 0.0996, 0.25, 0.9246], ["O", "4c", 0.1992, 0.25, 0.417], ["O", "4c", 0.2654, 0.25, 0.7201], ["O", "4c", 0.3258, 0.25, 0.0694], ["O", "4c", 0.4893, 0.25, 0.8508]], "relaxed_in": "r²SCAN", "starting_structure": "a calculated one from the Materials Project"}, "ground_state": {"method": "r²SCAN", "program": "our DFT code", "energy_above_hull_meV_per_atom": 1, "magnetic_order": "none"}, "notes_on_the_results": {"notes": ["VASP then ran HSE06 on two of the defect's structures and on the perfect cell, with the atoms held. Those are the states that were stable in r²SCAN or might become so, and the hybrid hasn't tested any other charge. The valence-band top is the perfect cell's highest level, moved by r²SCAN's step from its k-point to the true top, and the gap of 4.5 eV is HSE06's by our DFT code.", "As the Fermi level rises through the gap, the defect's charge goes from +1 to 0. (+1/0) lies 4.08 eV above the valence-band top and 0.45 eV below the conduction-band bottom. No negative state was found to be stable in the gap (but no starting structure put a second electron into the first one's distortion).", "Counting from the valence-band top, the study from r²SCAN's energies, in the same gap, has (+1/0) at 3.98 eV. That study's energy at a charge of 0 isn't plain r²SCAN's, whose self-interaction tends to spread a carrier. The trapped electron's energy is taken from its orbital, as calculated in the same structure without that carrier.", "At a charge of +1, it has 9 O at 2.47 to 3.27 Å, where Ba had 9 O at 2.73 to 3.07 Å. At a charge of 0, with one unpaired electron and 68% of the atoms' spin on one Ti, it has 9 O at 2.42 to 3.25 Å, where Ba had 9 O at 2.73 to 3.07 Å.", "At a charge of 0, HSE06 leaves a force of 0.7 eV/Å, net of any in the perfect cell, on an atom, so that state might gain up to some tenths of an eV by relaxing. With self-interaction taken out, the study in r²SCAN traps an electron 0.55 eV from the conduction-band bottom, at a charge of 0. Methods can differ by half an eV or more on such a carrier, even on one structure.", "The 4f electrons of Pm are held in the core, so any band edge, level or trapping that they would bring is left out. At a charge of −1 the extra electrons spread widely from each of the search's usual starting structures that settled in PBEsol, whose conduction band lies too low. So four distorted starting structures were relaxed again at a k-point where that band lies 0.24 eV higher. None gave a settled structure with those electrons localised in the gap. A DX centre isn't ruled out.", "Places off the site weren't searched at a charge of +1, and so small an ion may lie lower at one. Only the nearest neighbours are listed, so longer bonds may be left out."]}, "run_times": {"this_property": ["Our DFT code, r²SCAN single point (32 atoms, 24 k-points): 22 s on 4 vCPUs (AMD EPYC).", "Our DFT code, HSE06 single point with band energies (32 atoms, 12 k-points, bands at 1 k-point): 1.8 min on 16 vCPUs (AMD EPYC).", "Our DFT code, r²SCAN single point with band energies (32 atoms, 48 k-points, bands at 4 k-points): 11 s on 16 vCPUs (AMD EPYC).", "Our DFT code, r²SCAN DFPT Γ-point phonons, permittivity and Born charges with their ground state (32 atoms, 24 k-points, further k-points of its own for the field's response): 1.7 min on 16 vCPUs (AMD EPYC).", "pydefect, finite-size charge corrections, 15 runs: 2 to 5 s each on 4 vCPUs, summing to 40 s.", "Its runs, timed or not, include those on the perfect crystal, and the semilocal search for the defect's structures."]}}